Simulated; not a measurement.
{"formula": "CaMg2VF8", "space_group": "Cmmm", "property": "electric field gradients and quadrupole couplings", "method": {"name": "r²SCAN+U (U = 1 eV on V)", "program": "dft", "known_error": "In our tests on 74 crystals, none a known magnet or with a U, 83 quadrupole couplings lay typically 10% from the measured ones, but small ones can be far off, and in four salts with nearly degenerate d orbitals Fe's Mössbauer splittings were mostly 1.6 to 3 times too large."}, "notes": ["The gradients are for atoms at rest. Vzz is the tensor's principal value of largest size. A coupling is the size of eQVzz/h, for the isotope's tabulated quadrupole moment Q (Stone, IAEA, INDC(NDS)-0833, 2021). A site's number counts its element's sites in the structure's order.", "The gradients are those of the magnetic state, whose order, uneven filling of the orbitals or slight distortion can give a site a gradient or an asymmetry that the structure's symmetry forbids. Where it makes a site's atoms differ, the largest is given. An NQR line leaves out the hyperfine field of that order, which would split it.", "The remaining notes are on the crystal's structure and ground state.", "In our tests on five chlorides and bromides, the gap in r²SCAN with a U was up to 1.5 eV too narrow. We have tested no fluoride, whose gap may be several eV too narrow.", "r²SCAN+U can choose the wrong magnetic order, or give one to a crystal that really has none."], "caution": "Some of these results are doubtful; see the notes after them.", "values": {"sites": {"Ca": {"Vzz_1e21_V_per_m2": 1.51, "asymmetry": 0.08, "isotope": "43Ca", "quadrupole_coupling_size_MHz": 1.49, "highest_NQR_line_MHz": 0.319}, "Mg": {"Vzz_1e21_V_per_m2": 1.26, "asymmetry": 0.45, "isotope": "25Mg", "quadrupole_coupling_size_MHz": 6.04, "highest_NQR_line_MHz": 1.75}, "V": {"Vzz_1e21_V_per_m2": -0.5, "asymmetry": 0.99, "isotope": "51V", "quadrupole_coupling_size_MHz": 0.625, "highest_NQR_line_MHz": 0.12}, "F1": {"Vzz_1e21_V_per_m2": 3.6, "asymmetry": 0.75}, "F2": {"Vzz_1e21_V_per_m2": -6.23, "asymmetry": 0.47}, "F3": {"Vzz_1e21_V_per_m2": 5.37, "asymmetry": 0.57}}}, "structure": {"cell": {"a": 6.82, "b": 6.876, "c": 6.368}, "sites": [["Ca", "2a", 0, 0, 0], ["Mg", "4l", 0, 0.5, 0.2561], ["V", "2d", 0, 0, 0.5], ["F", "4i", 0, 0.322, 0], ["F", "4j", 0, 0.3083, 0.5], ["F", "8o", 0.2123, 0, 0.2656]], "relaxed_in": "r²SCAN+U (U = 1 eV on V)", "starting_structure": "a calculated one from the Alexandria database"}, "ground_state": {"method": "r²SCAN+U", "program": "dft", "energy_above_hull_meV_per_atom": 43, "magnetic_order": "ferromagnetic", "kind_of_order_is_decided_in_this_method": false}, "notes_on_the_results": {"notes": ["By Löwdin's projections, V's d orbitals hold 3.47 electrons, and dxy + dx²−y² − (dxz + dyz)/2 − dz² is +0.02, with z along the axis of Vzz. These counts move charge from anions to cations, so they compare only between sites with like neighbours, and to about 0.03 electron. A positive imbalance makes Vzz more positive, but uneven p orbitals, which aren't counted, often outweigh it.", "Where the asymmetry is near 1, Vzz's sign and axis say little.", "The remaining notes are on the crystal's structure and ground state.", "The magnetic order is undecided, since the lowest states are too close to rank with confidence.", "The gap depends on the order: in r²SCAN+U and on the same k-points, another state, with opposed spins and no net moment, has a gap that is 0.12 eV wider."]}, "run_times": {"this_property": ["r²SCAN+U single point with electric field gradients (12 atoms, 256 k-points, spin-polarised): 48 s on 4 vCPUs (AMD EPYC).", "r²SCAN+U single point (12 atoms, 256 k-points, spin-polarised): 51 s on 4 vCPUs (AMD EPYC).", "Together these used 6.6 vCPU-minutes."]}}